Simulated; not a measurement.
{"formula": "MgCdSi2P4", "space_group": "I-4", "property": "relaxed structure and formation energy", "method": {"name": "r²SCAN", "program": "dft", "known_error": "On compounds other than oxides and halides in our tests, it missed measured formation enthalpies by 0.06 eV per atom and volumes by 1.6% on average. Its competing phases and elements may have used any of our builds. Put on one zero, their energies agreed within 0.13 meV per atom in nine of ten, but about one magnetic run in fifty ended in another state."}, "notes": ["A learned potential took the relaxation's first steps, and DFT finished it. No distortion of lower symmetry was looked for, except any that an order of spins or orbitals brings, so the crystal may be unstable against one.", "The hull is built from a list of measured and predicted phases of these elements, in the same method. Most of those were relaxed by a learned potential and then loosely by DFT, which in a few left the potential's cell as it was.", "A label such as Si1 counts that element's sites, in the structure's order.", "The formation energy is relative to hcp Mg, hcp Cd, diamond Si and black P (measured enthalpies usually start from red P or else from white P, which lies higher).", "Our list of phases has no other structure of this formula, so none was compared.", "The gap in r²SCAN is typically 20 to 30% too narrow, by our tests."], "structure": {"cell": {"a": 5.702, "c": 10.355}, "sites": [["Mg", "2a", 0, 0, 0], ["Cd", "2c", 0, 0.5, 0.25], ["Si", "2b", 0, 0, 0.5], ["Si", "2d", 0, 0.5, 0.75], ["P", "8g", 0.2056, 0.253, 0.6231]], "relaxed_in": "r²SCAN", "before_relaxation": {"source": "a calculated one from the Open Quantum Materials Database", "space_group": "I-4", "cell": {"a": 5.716, "c": 10.419}, "sites": [["Mg", "2a", 0, 0, 0], ["Cd", "2c", 0, 0.5, 0.25], ["Si", "2b", 0, 0, 0.5], ["Si", "2d", 0, 0.5, 0.75], ["P", "8g", 0.2066, 0.2537, 0.6228]]}}, "values": {"formation_energy_eV_per_atom": -0.41, "energy_above_hull_meV_per_atom": 0, "cohesive_energy_eV_per_atom": 3.62, "band_gap_eV": 1.72, "gap_is_direct": true, "least_direct_gap_eV": 1.72, "density_g_per_cm3": 3.13, "volume_Å3_per_atom": 21.04, "magnetic_order": "none", "dimensions_of_bonding": 3, "is_polar": false, "nearest_neighbours_Å": {"Si–P": 2.25, "Mg–P": 2.54, "Cd–P": 2.57}, "neighbours": {"Mg": "4 P at 2.54 Å [MgP₄ tetrahedron, angles 105 to 120°]", "Cd": "4 P at 2.57 Å [CdP₄ tetrahedron, angles 105 to 119°]", "Si1": "4 P at 2.25 Å [SiP₄ tetrahedron]", "Si2": "4 P at 2.25 Å [SiP₄ tetrahedron]", "P": "2 Si at 2.25 Å (117° apart), 1 Mg at 2.54 Å and 1 Cd at 2.57 Å"}, "shortest_distances_of_other_pairs_Å": {"Mg–Cd": 3.85, "Mg–Si": 3.85, "Cd–Si": 3.85, "Si–Si": 3.85}, "lowest_mixture_of_other_formulas": [{"formula": "CdSiP2", "space_group": "I-42d", "share_of_atoms": 0.5, "formation_energy_eV_per_atom": -0.29, "structure_is_from": "the Materials Project"}, {"formula": "MgSiP2", "space_group": "I-42d", "share_of_atoms": 0.5, "formation_energy_eV_per_atom": -0.527, "structure_is_from": "the Materials Project"}], "energy_above_that_mixture_meV_per_atom": -2}, "notes_on_the_results": {"notes": ["Through its 4 P, Mg shares corners with 4 Cd and 8 Si. Through its 4 P, Cd shares corners with 4 Mg and 8 Si. Through its 4 P, each Si shares corners with 4 Mg, 4 Cd and 4 Si (Si–P–Si 117°).", "No moments survive from a start with parallel spins.", "The band gap is direct, at Γ."]}, "run_times": {"relaxation_and_ground_state": ["The learned potential PET-MAD, first guess at the structure, which DFT may not use (8 atoms): 10 s on 4 vCPUs (AMD EPYC).", "r²SCAN single point, 2 runs (8 atoms): 7 s (4×4×4 k-mesh, spin-polarised) and 10 s (245 k-points) on 4 vCPUs (AMD EPYC 9R45).", "r²SCAN relaxation (8 atoms, 4×4×4 k-mesh, 5 steps): 6 s on 4 vCPUs (AMD EPYC 9R45).", "r²SCAN single point with band energies, 2 runs (8 atoms, 4×4×4 k-mesh): 6 s (bands at 3 k-points) and 30 s (bands at 62 k-points) on 4 vCPUs (AMD EPYC).", "Together these used 4.6 vCPU-minutes."]}}